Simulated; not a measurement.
{"formula": "BaZr(PO4)2", "space_group": "P-3", "property": "relaxed structure and formation energy", "method": {"name": "r²SCAN", "program": "dft", "known_error": "On oxides and halides in our tests, it missed measured formation enthalpies by 0.07 eV per atom and volumes by 1% on average. Its competing phases and elements may have used any of our builds. Put on one zero, their energies agreed within 0.13 meV per atom in nine of ten, but about one magnetic run in fifty ended in another state."}, "notes": ["The hull is built from a list of measured and predicted phases of these elements, in the same method. Most of those were relaxed by a learned potential and then loosely by DFT, which in a few left the potential's cell as it was.", "In our tests the cohesive energies of 22 transition metals missed by 0.4 eV per atom on average, and a compound carries its elements' errors in proportion.", "A label such as O1 counts that element's sites, in the structure's order.", "The formation energy is relative to bcc Ba, ω-Zr (lower in r²SCAN than its usual form), black P (measured enthalpies usually start from red P or else from white P, which lies higher) and O₂ molecules.", "The gap in r²SCAN is typically 20 to 30% too narrow, by our tests."], "structure": {"cell": {"a": 5.143, "c": 7.669}, "sites": [["Ba", "1a", 0, 0, 0], ["Zr", "1b", 0, 0, 0.5], ["P", "2d", "1/3", "2/3", 0.2605], ["O", "2d", "1/3", "2/3", 0.064], ["O", "6g", 0.1028, 0.3532, 0.3313]], "relaxed_in": "r²SCAN", "before_relaxation": {"source": "a calculated one from the Alexandria database", "space_group": "P-3", "cell": {"a": 5.265, "c": 7.75}, "sites": [["Ba", "1a", 0, 0, 0], ["Zr", "1b", 0, 0, 0.5], ["P", "2d", "1/3", "2/3", 0.2601], ["O", "2d", "1/3", "2/3", 0.064], ["O", "6g", 0.1247, 0.3526, 0.3308]]}}, "values": {"formation_energy_eV_per_atom": -3.076, "energy_above_hull_meV_per_atom": 0, "cohesive_energy_eV_per_atom": 6.18, "band_gap_eV": 5.09, "gap_is_direct": false, "least_direct_gap_eV": 5.11, "density_g_per_cm3": 3.96, "volume_Å3_per_atom": 14.64, "magnetic_order": "none", "dimensions_of_bonding": 3, "is_polar": false, "nearest_neighbours_Å": {"P–O": 1.51, "Zr–O": 2.07, "Ba–O": 3.01}, "neighbours": {"Ba": "12 O at 3.01 Å [distorted BaO₁₂ cuboctahedron]", "Zr": "6 O at 2.07 Å [ZrO₆ octahedron, angles 85 to 95°]", "P": "4 O (1 at 1.51 and 3 at 1.55 Å)", "O1": "1 P at 1.51 Å and 3 Ba at 3.01 Å", "O2": "1 P at 1.55 Å, 1 Zr at 2.07 Å (P–O–Zr 149°) and 1 Ba at 3.01 Å"}, "shortest_distances_of_other_pairs_Å": {"Ba–Zr": 3.83}, "lowest_mixture_of_other_formulas": [{"formula": "BaZr4(PO4)6", "space_group": "R-3", "share_of_atoms": 0.729, "formation_energy_eV_per_atom": -3.035, "structure_is_from": "the Materials Project"}, {"formula": "Ba3(PO4)2", "space_group": "R-3m", "share_of_atoms": 0.271, "formation_energy_eV_per_atom": -3.151, "structure_is_from": "the Materials Project"}], "energy_above_that_mixture_meV_per_atom": -10}, "notes_on_the_results": {"notes": ["DFT reaches this structure both by itself and after a learned potential has taken the relaxation's first steps. No distortion of lower symmetry was looked for, except any that an order of spins or orbitals brings, so the crystal may be unstable against one.", "Through its 12 O, Ba shares faces with 2 Zr, and edges with 6 Ba and 6 P. Through its 6 O, Zr shares faces with 2 Ba, and corners with 6 P. Through its 4 O, P shares edges with 3 Ba, and corners with 3 Zr.", "Another structure of this formula, one from the Materials Project in space group C2/m, lies 3 meV per atom below the crystal, which counts as a tie, and its volume is about 3% larger.", "No moments survive from a start with parallel spins.", "The band gap is indirect, from A to Γ. The least direct gap lies at Γ."]}, "run_times": {"relaxation_and_ground_state": ["The learned potential PET-MAD, first guess at the structure, which DFT may not use (12 atoms): 13 s on 4 vCPUs (AMD EPYC).", "r²SCAN single point, 3 runs (12 atoms): from 7 s (75 k-points, spin-polarised) to 12 s (245 k-points) on 4 vCPUs (AMD EPYC), summing to 26 s.", "r²SCAN relaxation, 2 runs (12 atoms): 14 s (36 k-points, 7 steps) and 15 s (75 k-points, 6 steps) on 4 vCPUs (AMD EPYC).", "r²SCAN single point with band energies, 2 runs (12 atoms, 75 k-points): 7 s (bands at 8 k-points) and 14 s (bands at 69 k-points) on 4 vCPUs (AMD EPYC).", "Together these used 5.9 vCPU-minutes."]}}